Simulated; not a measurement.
{"formula": "Ti6Rh7Al16", "space_group": "Fm-3m", "property": "Raman spectrum", "method": {"name": "harmonic modes at Γ, from force constants by displacements in r²SCAN", "program": "The DFT code, with our own scripts for the modes and their symmetries", "known_error": "In our tests on 8 metals, half of 23 measured Raman lines were met within 2.1%, but three were 13 to 15% off; none of those crystals had an imaginary mode at Γ."}, "notes": ["The lines' areas aren't calculated.", "Scattering by magnons is left out.", "A negative frequency is an imaginary one.", "The k-points can move a metal's low modes far: in our tests a denser mesh raised one by half in one metal, and made a large imaginary one real in another."], "caution": "Some of these results are doubtful; see the notes after them.", "structure": {"cell": {"a": 12.044}, "sites": [["Ti", "24e", 0.321, 0, 0], ["Rh", "4a", 0, 0, 0], ["Rh", "24d", 0, 0.25, 0.25], ["Al", "32f", 0.1199, 0.1199, 0.1199], ["Al", "32f", 0.341, 0.341, 0.341]], "relaxed_in": "r²SCAN", "starting_structure": "a calculated one from the Materials Project"}, "values": {"lines_allowed_by_symmetry": 11, "strongest_line_cm-1": null, "strongest_line_percent_of_area": null, "strongest_line_efficiency_1e-9_per_cm_per_sr": null, "total_efficiency_1e-9_per_cm_per_sr": null, "lines": [{"frequency_cm-1": -67, "symmetry": "Eg", "kinetic_energy_and_motion": "Ti 100%"}, {"frequency_cm-1": 160, "symmetry": "A1g", "kinetic_energy_and_motion": "Ti 98%"}, {"frequency_cm-1": 164, "symmetry": "T2g", "kinetic_energy_and_motion": "Ti 57%, Al 43%"}, {"frequency_cm-1": 244, "symmetry": "A1g", "kinetic_energy_and_motion": "Al 98%"}, {"frequency_cm-1": 249, "symmetry": "T2g", "kinetic_energy_and_motion": "Al 85%"}, {"frequency_cm-1": 268, "symmetry": "Eg", "kinetic_energy_and_motion": "Al 100%"}, {"frequency_cm-1": 299, "symmetry": "T2g", "kinetic_energy_and_motion": "Al 97%"}, {"frequency_cm-1": 311, "symmetry": "T2g", "kinetic_energy_and_motion": "Al 77%, Ti 23%"}, {"frequency_cm-1": 378, "symmetry": "A1g", "kinetic_energy_and_motion": "Al 100%"}, {"frequency_cm-1": 388, "symmetry": "Eg", "kinetic_energy_and_motion": "Al 100%"}, {"frequency_cm-1": 399, "symmetry": "T2g", "kinetic_energy_and_motion": "Al 98%"}], "optical_modes_by_where_symmetry_allows_them": {"Raman": "3A1g + 3Eg + 5T2g", "infrared": "9T1u", "neither Raman nor infrared": "3A2u + 3Eu + 3T1g + 5T2u"}}, "ground_state": {"method": "r²SCAN", "program": "dft", "energy_above_hull_meV_per_atom": 19, "magnetic_order": "ferromagnetic", "kind_of_order_is_decided_in_this_method": false}, "notes_on_the_results": {"notes": ["In frozen waves, with the same functional and other k-points, the mode nearest to the one at 67i cm⁻¹ lies at 49i, so that frequency is doubtful.", "In r²SCAN the crystal has no gap, so any laser would be in resonance.", "An imaginary frequency means that in r²SCAN the crystal would distort along that vibration. Moving the atoms along the vibration at 67i cm⁻¹ would lower the space group to I4/mmm, or further, depending on how its components are combined.", "Its harmonic spectrum, by frozen waves, has a mode of 79i cm⁻¹ at X, so the crystal may distort at 0 K, and all of this is for the undistorted structure. r²SCAN can invent an imaginary mode in a magnetic metal: in our test it gave a stable ferromagnet (hcp Co) a large one, in two programs.", "The remaining notes are on the crystal's structure and ground state.", "The magnetic order is undecided, since the lowest states are too close to rank with confidence. DFT often gives a metal weak moments that the real one lacks, so this one's may not be real."]}, "run_times": {"this_property": ["r²SCAN finite-difference Γ-point phonons with their ground state (29 atoms, 6×6×6 k-mesh, spin-polarised): 15 min on 16 vCPUs (AMD EPYC)."]}}